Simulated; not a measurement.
{"formula": "BiAsSe3", "space_group": "P2_1/m", "property": "Seebeck coefficient against doping and temperature", "of": {"carriers": "electrons"}, "method": {"name": "Boltzmann equation at a constant relaxation time, on HSE06's bands with spin–orbit coupling, as our own script fitted them to its levels and r²SCAN's", "program": "The DFT code and BoltzTraP2 26.3.1", "known_error": "In our tests on 16 doped crystals with gaps under 1 eV in r²SCAN, it missed 66 measured coefficients by 20 μV/K in the median, and nine in ten by under 70. Our checks add no k-points between the lines that a note describes, so a value can occasionally be off by several times what they show, above all where many bands cross near an edge, as in a supercell."}, "notes": ["Each mass is that of one parabolic band with as many electrons and the same conductivity or Seebeck coefficient. Those are of the electrons alone, and count the undoped crystal's own among them.", "The values without an axis are for grains of all orientations side by side. In so low a symmetry the axes are the conductivity's principal ones, which are found anew at each doping and temperature.", "While one sign of carrier conducts, the coefficient depends on how the relaxation time changes with energy, and not on its length. The second set of values has scattering in proportion to the density of states, which in doped crystals missed measurements by more, nearly always falling short, and sometimes had the wrong sign.", "Doping only moves the Fermi level in the static crystal's bands, which is crude at 10²¹ per cm³. Phonon drag and polarons are left out, and whether the crystal can be so doped or so heated isn't calculated.", "The remaining notes are on the crystal's structure and ground state.", "The ground state's two gaps alone don't show whether spin–orbit coupling has inverted the bands.", "Without spin–orbit coupling, the gap in r²SCAN+rVV10 of a compound of Pb, Bi or Po can be far wider than the real one, as it is in PbTe and Bi₂Te₃.", "With spin–orbit coupling a gap in r²SCAN+rVV10 is usually too narrow, unless the bands are inverted, so it needn't be nearer the real one than the gap without."], "caution": "Some of these results are doubtful; see the notes after them.", "structure": {"cell": {"a": 6.305, "b": 3.93, "c": 10.842, "beta": 96.2}, "sites": [["Bi", "2e", 0.1861, 0.25, 0.1335], ["As", "2e", 0.2596, 0.25, 0.4812], ["Se", "2e", 0.577, 0.25, 0.3692], ["Se", "2e", 0.7568, 0.25, 0.055], ["Se", "2e", 0.9303, 0.25, 0.6738]], "relaxed_in": "r²SCAN+rVV10", "starting_structure": "a calculated one from the Alexandria database"}, "values": {"net_doping_per_cm3": [1e+18, 1e+19, 1e+20, 1e+21], "seebeck_coefficient_microvolt_per_K": {"300 K": [-361, -188, -103, -23], "600 K": [-69, -296, -170, -47], "900 K": [26, -94, -208, -70]}, "seebeck_coefficient_with_scattering_by_density_of_states_microvolt_per_K": {"300 K": [-283, -99, -3, -6], "600 K": [-93, -188, -65, -20], "900 K": [1, -69, -109, -36]}, "seebeck_coefficient_by_axis_microvolt_per_K": {"best conducting": {"300 K": [-354, -178, -84, -31], "600 K": [-117, -281, -150, -58], "900 K": [19, -96, -189, -79]}, "second": {"300 K": [-348, -177, -144, -13], "600 K": [117, -374, -216, -35], "900 K": [129, -122, -252, -58]}, "third": {"300 K": [-430, -261, -101, -23], "600 K": [-217, -246, -149, -49], "900 K": [-101, -58, -178, -75]}}, "conductivity_over_relaxation_time_1e18_per_ohm_m_s": {"300 K": [0.097, 0.86, 5.2, 33], "600 K": [0.23, 0.62, 4.7, 32], "900 K": [1.1, 1.2, 4.3, 30]}, "conductivity_over_relaxation_time_by_axis_1e18_per_ohm_m_s": {"best conducting": {"300 K": [0.19, 1.7, 8.7, 46], "600 K": [0.36, 1.1, 7.4, 44], "900 K": [1.6, 1.7, 6.4, 42]}, "second": {"300 K": [0.066, 0.57, 4.2, 40], "600 K": [0.2, 0.43, 4.4, 38], "900 K": [0.98, 0.96, 4.5, 36]}, "third": {"300 K": [0.032, 0.32, 2.8, 13], "600 K": [0.13, 0.36, 2.4, 13], "900 K": [0.7, 0.78, 2.1, 13]}}, "undoped_seebeck_coefficient_microvolt_per_K": {"300 K": -18, "600 K": 43, "900 K": 40}, "undoped_seebeck_coefficient_with_scattering_by_density_of_states_microvolt_per_K": {"300 K": -223, "600 K": -17, "900 K": 10}, "undoped_seebeck_coefficient_by_axis_microvolt_per_K": {"best conducting": {"300 K": -173, "600 K": -12, "900 K": 33}, "second": {"300 K": 226, "600 K": 211, "900 K": 145}, "third": {"300 K": 19, "600 K": -105, "900 K": -93}}, "undoped_conductivity_over_relaxation_time_1e18_per_ohm_m_s": {"300 K": 0.0044, "600 K": 0.22, "900 K": 1.1}, "undoped_conductivity_over_relaxation_time_by_axis_1e18_per_ohm_m_s": {"best conducting": {"300 K": 0.0073, "600 K": 0.34, "900 K": 1.6}, "second": {"300 K": 0.0043, "600 K": 0.21, "900 K": 1.0}, "third": {"300 K": 0.0017, "600 K": 0.12, "900 K": 0.7}}, "undoped_carriers_of_each_sign_per_cm3": {"300 K": 2.4e+16, "600 K": 1.7e+18, "900 K": 1.1e+19}, "fermi_level_above_the_conduction_band_bottom_eV": {"300 K": [-0.04, 0.03, 0.13, 0.39], "600 K": [-0.13, -0.05, 0.1, 0.38], "900 K": [-0.14, -0.11, 0.05, 0.37]}, "conductivity_mass_in_electron_masses": {"300 K": [0.29, 0.33, 0.54, 0.85], "600 K": [0.47, 0.48, 0.6, 0.89], "900 K": [0.6, 0.61, 0.66, 0.93]}, "seebeck_mass_in_electron_masses": {"300 K": [0.36, 0.4, 0.8, 0.76], "600 K": [0.61, 0.63, 0.8, 0.79], "900 K": [0.75, 0.76, 0.81, 0.8]}, "highest_power_factor_over_relaxation_time_1e10_W_per_m_K2_s": {"300 K": 5.8, "600 K": 15, "900 K": 23}, "doping_at_that_power_factor_per_cm3": {"300 K": 1e+20, "600 K": 2e+20, "900 K": 3e+20}, "seebeck_coefficient_at_that_power_factor_microvolt_per_K": {"300 K": -92, "600 K": -135, "900 K": -149}, "with_a_coefficient_of_at_least_100_microvolt_per_K": {"highest_power_factor_over_relaxation_time_1e10_W_per_m_K2_s": {"300 K": 5.6}, "doping_at_that_power_factor_per_cm3": {"300 K": 1e+20}, "seebeck_coefficient_at_that_power_factor_microvolt_per_K": {"300 K": -101}}, "gap_of_these_bands_eV": 0.3}, "ground_state": {"method": "r²SCAN+rVV10", "program": "dft", "energy_above_hull_meV_per_atom": 66, "magnetic_order": "none"}, "notes_on_the_results": {"notes": ["The bands are r²SCAN's, corrected by a fit to HSE06's own levels at 38 k-points. Near the edges the fit misses a point that is left out of it by about 3 meV, on average.", "The bands have a gap of 0.30 eV, against a gap of 0.16 eV in r²SCAN with spin–orbit coupling. HSE06 was made self-consistent on a thin k-mesh, which can widen a narrow gap by about 0.05 eV.", "Within 0.3 eV of their bottom, the conduction bands have minima at the zone-boundary point k = (0.5, 0, −0.5) (one valley) and at a point near k = (0.5, 0.23, −0.5) (2 valleys, 0.26 eV higher). Here k is in the reciprocal axes of the conventional cell. Valleys with a barrier of under 15 meV between them count as one. Where two bands cross, the interpolation can make the crossing look like a valley.", "The sums count the calculated bands' states within 1.2 eV of the band edges, with BoltzTraP2's limit on the Fermi function's argument (fd._FD_XMAX) set to 60. For the second set, our script finds the mean squared velocity at each energy in bins of 0.005 meV, on up to eight randomly shifted k-meshes.", "BoltzTraP2 interpolated the bands from 1,292 k-points that symmetry leaves distinct, and misses further points near the edges by about 1 meV. The crystal's lattice planes lie up to 10.8 Å apart, so each k-point near a band edge was put on a line of 12 across the zone, at right angles to those planes. As a check, the sums were repeated with lines of half as many, and with a Fourier series that is smoother from one line to the next, and on a coarser mesh of the interpolated bands, each time with other random shifts. That changes the given tables of Seebeck coefficients and conductivities by 1% or less, with a coefficient's size taken as at least 86 μV/K and at most 500.", "The undoped crystal's own electrons and holes change the coefficient by 10 μV/K or more up to 10¹⁹ per cm³ at 600 K and up to 10²⁰ at 900 K, and the second set's often at heavier doping and lower temperature too. Those values, of which some even have their sign reversed, hang on the gap, and on giving electrons and holes the same relaxation time.", "The undoped values hang on the gap, and the coefficient above all on the assumption that electrons and holes have the same relaxation time. At 600 K the two sets disagree even in its sign, so the bands alone don't settle it. At 300 K they hold only for a perfect crystal, since a real one's defects can outnumber so few carriers.", "The highest power factor is sought among the dopings of 10¹⁷ to 10²¹ per cm³ that give the coefficient the carriers' own sign, and leave the Fermi level within 0.5 eV of the gap. At 300 K its coefficient is under 100 μV/K in size, so the carriers' own conduction of heat would leave a poor thermoelectric."]}, "run_times": {"this_property": ["r²SCAN single point, 2 runs (10 atoms): 9 s (36 k-points) and 19 s (150 k-points) on 4 vCPUs (AMD EPYC).", "r²SCAN single point with band energies (10 atoms, 80 k-points, bands at 144 k-points): 12 s on 16 vCPUs (AMD EPYC).", "r²SCAN single point with band energies (10 atoms, 80 k-points, bands at 42 k-points): 21 s on 4 vCPUs (AMD EPYC).", "r²SCAN+SOC single point with band energies, 10 runs (10 atoms, 72 k-points): from 14 s (bands at 8 k-points) to 74 s (bands at 78 k-points) on 16 vCPUs (Intel Xeon), summing to 6.6 min.", "Gaussian-process model of a hybrid's correction to the bands, 3 runs: 1 to 2 s each on 4 vCPUs (AMD EPYC), summing to 4 s.", "HSE06+SOC single point with band energies, 3 runs (10 atoms, 18 k-points, light settings): from 2.4 min (bands at 9 k-points) to 3.0 min (bands at 12 k-points) on 16 vCPUs (Intel Xeon), summing to 8.4 min.", "r²SCAN+SOC single point with band energies, 10 runs (10 atoms, 72 k-points): from 82 s to 2.0 min (both of those: bands at 88 k-points) on 16 vCPUs (Intel Xeon), summing to 16 min.", "BoltzTraP2, band interpolation and Boltzmann transport, 4 runs (10 atoms, 6 bands): from 28 s to 70 s (both of those: 1,292 irreducible k-points) on 4 vCPUs, summing to 3.4 min.", "BoltzTraP2, band interpolation and search for valleys (10 atoms, 6 bands, 417 irreducible k-points): 15 s on 4 vCPUs (AMD EPYC).", "Together these used 8.5 vCPU-hours."]}}